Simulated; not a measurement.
{"formula": "BaAl2O(BO3)2", "space_group": "R32", "property": "large polarons", "method": {"name": "r²SCAN, by Fröhlich's model and Feynman's solution of it, from the band masses, the Born charges and the vibrations at Γ", "program": "dft", "known_error": "In our tests on six simple semiconductors and halides, the electrons' coupling lay within 20% of the value that follows from measurements in five (listed by Devreese, arXiv:cond-mat/0004497) and was half of it in CuCl (whose measured phonon we took from memory), and holes, edges of d or f bands and compounds of Pb, Bi or Po weren't tested."}, "notes": ["Masses are in electron masses, at the polar phonons' energy from each band edge, and α is the Fröhlich coupling. The model leaves out short-range forces, which can trap a carrier whatever its α.", "Here k is in the reciprocal vectors of the cell that is given.", "The remaining notes are on the crystal's structure and ground state.", "The gap in r²SCAN is typically 20 to 30% too narrow, by our tests."], "values": {"electron_frohlich_coupling": 3.14, "electron_polaron_binding_meV": 177, "electron_polaron_mass_m_e": 1.1, "hole_frohlich_coupling": 12.9, "hole_polaron_binding_meV": null, "hole_polaron_mass_m_e": null, "mean_longitudinal_polar_phonon_meV": 54}, "structure": {"cell": {"a": 5.022, "c": 24.519}, "sites": [["Ba", "3a", 0, 0, 0], ["Al", "6c", 0, 0, 0.4315], ["B", "6c", 0, 0, 0.2632], ["O", "3b", 0, 0, 0.5], ["O", "18f", 0.0269, 0.5748, 0.9328]], "relaxed_in": "r²SCAN", "starting_structure": "a calculated one from the Materials Project"}, "ground_state": {"method": "r²SCAN", "program": "dft", "energy_above_hull_meV_per_atom": 18, "magnetic_order": "none"}, "notes_on_the_results": {"notes": ["ε∞ is 2.40 and ε₀ is 5.77, and 1/ε∞ − 1/ε₀, as a mean over directions, is 0.242. The longitudinal polar modes that screen most lie between 17 and 173 meV. One mean stands for them only roughly.", "Electrons, at Γ: the conductivity mass is 0.55, and α uses ⟨√m⟩² = 0.54. Summed over the polar modes, α is 3.14, and with a mean phonon of 54 meV the length √(ħ/2mω) is 11.4 Å. The polaron is bound by 177 meV, and its mass is 1.1.", "Holes, at a point near k = (0.19, 0, 0.15): the conductivity mass is 7.5, and α uses ⟨√m⟩² = 9.4. Summed over the polar modes, α is 12.92, and with a mean phonon of 55 meV the length √(ħ/2mω) is 2.7 Å. The polaron is bound by 1140 meV, and its mass is 4500. With the band's anisotropy, the coupling adds to the polaron's mass, to first order, as α = 17.42 would in a round band. By direction and band, the masses run from about 3.0 to 31 or more, so one mass stands for them only roughly. The polaron's binding and mass count as no value, since so strongly coupled a carrier may well trap itself and hop, which a large polaron's model doesn't describe. Many carriers would lie further from the edge than the band was followed, so the conductivity mass and the polaron's mass are rough.", "Each band within 0.12 eV of an edge is calculated out to 0.4 Å⁻¹ from it, and interpolated smoothly between the calculated directions. The conductivity mass is from the carriers' mean squared speed in those bands, by Boltzmann's weights. Their kT is set to two fifths of the phonons' energy, so that a parabolic band's current would be carried at that energy.", "For the coupling and the range of masses, a band is taken as a parabola in each direction, which understates α and the polaron's mass where it flattens further out. Where it doesn't reach the phonons' energy, the parabola is fitted where it comes nearest to that, and is rough. In the coupling, a split-off band counts by its Boltzmann factor at 300 K, or is left out if it's over 0.04 eV away and flat in some direction. A polaron's mass is the conductivity mass times the factor that Feynman's whole solution gives for the ellipsoid that best fits its band."]}, "run_times": {"this_property": ["r²SCAN DFPT Γ-point phonons, permittivity and Born charges with their ground state (12 atoms, 64 k-points, further k-points of its own for the field's response): 19 s on 16 vCPUs (AMD EPYC).", "r²SCAN single point with band energies, 2 runs (12 atoms, 64 k-points): 9 s (bands at 11 k-points) and 17 s (bands at 56 k-points) on 4 vCPUs (AMD EPYC).", "r²SCAN single point with band energies (12 atoms, 64 k-points, bands at 197 k-points): 12 s on 16 vCPUs (AMD EPYC).", "Together these used 10 vCPU-minutes."]}}